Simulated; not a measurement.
{"formula": "SrLaIn", "space_group": "Pnma", "property": "plasma frequency and Fermi velocity", "method": {"name": "r²SCAN", "program": "The DFT code and BoltzTraP2 26.3.1", "known_error": "In our tests on 28 metals, its plasma frequencies missed the measured ones by 13% in the median and were mostly too high, most of all in the magnets Fe and FeSn, at 1.7 and 2.6 times the measured."}, "notes": ["BoltzTraP2 interpolated the bands from 11131 irreducible k-points. The sums over the Fermi surface are at 300 K, without spin–orbit coupling. The plasma frequency is Drude's, unscreened. All electrons are taken to have one mean free path λ, which isn't calculated. Correlations that make electrons heavier are left out."], "caution": "Some of these results are doubtful; see the notes after them.", "structure": {"cell": {"a": 7.474, "b": 5.685, "c": 9.879}, "sites": [["Sr", "4c", 0.0048, 0.25, 0.2276], ["La", "4c", 0.2216, 0.25, 0.5831], ["In", "4c", 0.2553, 0.25, 0.9148]], "relaxed_in": "r²SCAN", "starting_structure": "a calculated one from the Open Quantum Materials Database"}, "values": {"plasma_frequency_eV": 0.64, "rms_fermi_velocity_1e5_m_per_s": 2.69, "resistivity_times_mean_free_path_1e-16_ohm_m2": 343, "lowest_plasma_frequency_eV": 0.55, "highest_plasma_frequency_eV": 0.77, "resistivity_times_mean_free_path_along_best_axis_1e-16_ohm_m2": 246, "resistivity_times_mean_free_path_along_worst_axis_1e-16_ohm_m2": 467}, "ground_state": {"method": "r²SCAN", "program": "dft", "energy_above_hull_meV_per_atom": 0, "magnetic_order": "none"}, "notes_on_the_results": {"notes": ["The plasma frequency is 0.77 eV along a, 0.59 along b and 0.55 along c, with a root mean square of 0.64. On their own k-mesh, these sums have 0.076 states per eV and atom at the Fermi level.", "The resistivity times λ is 246 × 10⁻¹⁶ Ω m² along a, 396 along b and 467 along c, with a harmonic mean of 343.", "In this method it has few carriers, whose number rests on a slight overlap of the bands, so these figures are only rough.", "The remaining notes are on the crystal's structure and ground state.", "The ground state's bands, in r²SCAN, touch or overlap only slightly, and that functional can close a real gap."]}, "run_times": {"this_property": ["r²SCAN single point with band energies, 18 runs (12 atoms, 120 k-points): from 14 s (bands at 42 k-points) to 2.5 min (bands at 2,226 k-points) on 16 vCPUs (AMD EPYC), summing to 22 min.", "BoltzTraP2, band interpolation and Boltzmann transport, 5 runs (12 atoms, 8 bands): from 2 s (42 irreducible k-points) to 16 s (1,512 irreducible k-points) on 4 vCPUs (AMD EPYC), summing to 26 s.", "BoltzTraP2, band interpolation and Boltzmann transport, 2 runs (12 atoms, 8 bands): 51 s (4,130 irreducible k-points) and 10 min (11,131 irreducible k-points) on 32 vCPUs (AMD EPYC).", "Together these used 12 vCPU-hours."]}}